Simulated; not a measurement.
{"formula": "CsAmI3", "space_group": "Cmcm", "property": "effective masses", "method": {"name": "r²SCAN+rVV10 without spin–orbit coupling or phonons, as the bare bands' conductivity masses, averaged over each edge's carriers at 300 K", "program": "The DFT code and BoltzTraP2 26.3.1"}, "notes": ["A carrier's mass is the harmonic mean over directions.", "The distance to the next band is the least at one k-point, among the states within 0.1 eV of the edge.", "A density-of-states mass is that of one band with both spins which would hold as many carriers.", "The moments are held in their order, which a real crystal may have lost at 300 K. Another order, even of nearly the same energy, can halve or double a heavy mass.", "In reality an actinide's 5f bands are much changed by spin–orbit coupling and by correlation, which are left out, so the figures for any edge that is made of them are only a rough guide.", "Coordinates of k are in the reciprocal axes of the conventional cell.", "The remaining notes are on the crystal's structure and ground state.", "Nearly all the compounds of Am from which the hull is built are copies of like elements' compounds, so a missing competing phase is likelier than usual.", "In our tests against measurement, r²SCAN bound trivalent americium too weakly, by about 0.8 eV for each Am atom, and tetravalent by 0.4. So it can make americium divalent where it really isn't.", "r²SCAN puts the filled 5f levels of americium too high and the empty ones too low, so the real gap may be much wider than r²SCAN's, as it was by 1.5 to 2 eV in our tests of three dioxides.", "The ground state's two gaps alone don't show whether spin–orbit coupling has inverted the bands.", "With spin–orbit coupling a gap in r²SCAN+rVV10 is usually too narrow, unless the bands are inverted, so it needn't be nearer the real one than the gap without.", "r²SCAN+rVV10 can choose the wrong magnetic order, or give one to a crystal that really has none."], "caution": "Some of these results are doubtful; see the notes after them.", "values": {"electron_mass_mₑ": 0.5, "electron_masses_by_direction_mₑ": {"along a": 0.24, "along b": 0.76, "along c": 1.8}, "electron_density_of_states_mass_mₑ": 0.42, "effective_density_of_conduction_states_at_300_K_per_cm3": 6.8e+18, "conduction_bottom_at": "zone-boundary point k = (0, 1, 0)", "distance_to_the_next_conduction_band_of_its_spin_eV": 0.05, "distance_to_the_conduction_bottom_of_the_other_spin_eV": 0.62, "hole_mass_mₑ": 4.8, "hole_masses_by_direction_mₑ": {"along a": 2.7, "along c": 4.7, "along b": 27}, "hole_density_of_states_mass_mₑ": 5.4, "effective_density_of_valence_states_at_300_K_per_cm3": 3.1e+20, "valence_top_at": "Γ", "distance_to_the_next_valence_band_of_its_spin_eV": 0.0, "distance_to_the_valence_top_of_the_other_spin_eV": 2.76}, "structure": {"cell": {"a": 4.711, "b": 15.523, "c": 12.336}, "sites": [["Cs", "4c", 0, 0.2521, 0.25], ["Am", "4a", 0, 0, 0], ["I", "4c", 0, 0.9468, 0.25], ["I", "8f", 0, 0.3612, 0.5445]], "relaxed_in": "r²SCAN+rVV10", "starting_structure": "a guess, made by putting other elements into another crystal's structure, with its cell estimated from like compounds, by learned potentials and a fit to DFT's volumes"}, "ground_state": {"method": "r²SCAN+rVV10", "program": "dft", "energy_above_hull_meV_per_atom": 6, "magnetic_order": "ferromagnetic", "kind_of_order_is_decided_in_this_method": false}, "notes_on_the_results": {"notes": ["Spin–orbit coupling, which is left out, takes much of r²SCAN+rVV10's gap, so the real masses may be far from these, and even several times lighter.", "The gap of these bands, 0.83 eV, is well under HSE06's, 2.07, so a light band's mass is probably too light.", "The remaining notes are on the crystal's structure and ground state.", "The magnetic order is undecided, since the lowest states are too close to rank with confidence.", "The gap depends on the order: in r²SCAN+rVV10 and on the same k-points, another state, with opposed spins and no net moment, has a gap that is 0.15 eV wider."], "on_the_method": {"known_error": "We have no test on magnets or on bands as narrow as its holes', whose masses depend strongly on the functional, and whose real carriers often hop as small polarons."}}, "run_times": {"this_property": ["r²SCAN+rVV10 single point with band energies, 6 runs (10 atoms, 96 k-points, spin-polarised): from 29 s (bands at 30 k-points) to 3.0 min (bands at 320 k-points) on 16 vCPUs, summing to 10 min.", "BoltzTraP2, band interpolation and Boltzmann transport (10 atoms, 16 bands, 520 irreducible k-points): 13 s on 4 vCPUs (AMD EPYC).", "Together these used 2.8 vCPU-hours."]}}